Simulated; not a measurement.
{"formula": "KCrCl2F", "space_group": "P4/mmm", "property": "band gap", "method": {"name": "HSE06, without phonons or spin–orbit coupling", "program": "dft", "known_error": "In our tests on 44 magnetic insulators of 3d metals, HSE06 missed the measured gap, mostly an edge of absorption, by 0.7 eV on average, and was usually too wide."}, "notes": ["Whether the gap is direct is judged in the zone of the magnetic cell, which is twice as large as the crystal's primitive cell and folds its bands.", "HSE06 can hold up moments and open a false gap in a compound that is really a metal, as many with one d electron or a mixed valence are.", "The remaining notes are on the crystal's structure and ground state.", "r²SCAN+U can choose the wrong magnetic order, or give one to a crystal that really has none."], "caution": "The crystal's structure or ground state is in some doubt; see the notes after the results.", "structure": {"cell": {"a": 5.168, "c": 3.927}, "sites": [["K", "1a", 0, 0, 0], ["Cr", "1d", 0.5, 0.5, 0.5], ["Cl", "2e", 0, 0.5, 0.5], ["F", "1c", 0.5, 0.5, 0]], "relaxed_in": "r²SCAN+U (U = 1 eV on Cr)", "starting_structure": "a calculated one from the Alexandria database"}, "values": {"band_gap_eV": 1.43, "gap_type": "indirect", "least_direct_gap_eV": 2.95, "sizes_of_the_largest_moments_within_atomic_spheres_μB": {"Cr": 3.09}}, "ground_state": {"method": "r²SCAN+U", "program": "dft", "energy_above_hull_meV_per_atom": 6, "band_gap_eV": 0.0, "magnetic_order": "antiferromagnetic"}, "notes_on_the_results": {"notes": ["The structure was relaxed as a metal's, since r²SCAN+U leaves it no gap.", "The remaining notes are on the crystal's structure and ground state.", "The lowest calculated mixture of competing phases rests on the fitted energy of Cr, with which that metal's compounds are usually off by 0.1 eV for each of its atoms, and seldom by over 0.3. Alloys and other metal-rich compounds of Cr are left out in r²SCAN+U, and one of them might lower the mixture.", "The Cr ions lie on a symmetry axis and, by a rough count from the net moment, may have their d level partly filled, and no run started from a Jahn–Teller distortion that alternates from ion to ion. So r²SCAN+U could have missed a gap that needs such a distortion, or an order of the orbitals or charges.", "The crystal comes out as a metal with its U, which suits insulators: a U favours moments, and an order of charges or orbitals that would open a gap can be missed."]}, "run_times": {"this_property": ["HSE06 single point (10 atoms, 72 k-points, spin-polarised): 28 s on 16 vCPUs (Intel Xeon).", "HSE06 single point with band energies (10 atoms, 72 k-points, bands at 3 k-points, spin-polarised): 41 s on 16 vCPUs (Intel Xeon).", "Together these used 18 vCPU-minutes."]}}